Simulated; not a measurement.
{"formula": "CoRh6Ga", "space_group": "C2/m", "property": "band gap", "method": {"name": "HSE06, without phonons or spin–orbit coupling", "program": "dft", "known_error": "In our tests HSE06 closed several narrow gaps, of up to 0.3 eV, and an optical one of 0.75 eV. A zero can also be false where the real crystal has a lower symmetry."}, "notes": ["The remaining notes are on the crystal's structure and ground state.", "r²SCAN puts the magnetic metals Cr, Fe and Co too low in energy beside many of their compounds, so one that has been made can seem unstable, most of all where that element is among its competing phases.", "r²SCAN can give a metal moments that are too large, or that the real one lacks, and can choose the wrong order."], "values": {"band_gap_eV": 0.0}, "structure": {"cell": {"a": 8.367, "b": 3.805, "c": 7.609, "beta": 117.11}, "sites": [["Co", "2a", 0, 0, 0], ["Rh", "4i", 0.2511, 0, 0.8766], ["Rh", "4i", 0.2492, 0, 0.3733], ["Rh", "4i", 0.5004, 0, 0.7536], ["Ga", "2c", 0, 0, 0.5]], "relaxed_in": "r²SCAN", "starting_structure": "a calculated one from the Alexandria database"}, "ground_state": {"method": "r²SCAN", "program": "dft", "energy_above_hull_meV_per_atom": 32, "band_gap_eV": 0.0, "magnetic_order": "antiferromagnetic"}, "run_times": {"this_property": ["HSE06 single point with band energies (16 atoms, 98 k-points, bands at 14 k-points, spin-polarised): 2.5 min on 16 vCPUs (AMD EPYC).", "HSE06 single point (16 atoms, 98 k-points, spin-polarised): 92 s on 16 vCPUs (AMD EPYC).", "Together these used 65 vCPU-minutes."]}}